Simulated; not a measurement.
{"conductor": "Cu (fcc)", "boundary": "Σ27 (115)[1-10] symmetric tilt boundary", "disorientation_deg": 31.6, "guest": "S", "series": ["The resistance that guests add to the Σ27 (115)[1-10] symmetric tilt boundary of Cu (fcc)", "The resistance that S adds to conductors' grain boundaries"], "method": "Landauer transmission at zero bias between two semi-infinite perfect crystals, from plane-wave PAW DFT in our DFT code, in r²SCAN, PBEsol and LAK (the meta-GGA of Lebeda, Aschebrock and Kümmel), all on one structure. The junction's potential comes from a slab of 162 atoms, with about 15 Å or more of each crystal, k-points that span 38 Å or more, a Gaussian smearing of 0.1 eV and no search for lower electronic states. Each crystal's potential comes from a bulk run of its own. The plane waves fade out smoothly around 450 eV in r²SCAN, 360 eV in PBEsol and 570 eV in LAK. The conductance per area, G, is averaged over the electrons' energies at 300 K, with the atoms at rest, and is summed over 617 inequivalent k-points in r²SCAN, which the program refined. With G₁ and G₂ the perfect crystals' ballistic conductances, the specific resistance is 1/G − (1/G₁ + 1/G₂)/2, a formula that takes the arriving electrons' directions to be randomised. 1 fΩ m² is 10⁻¹⁵ Ω m². Those sizes and methods are of the cell with 3.01 guests per nm². The clean boundary has the same cutoffs, in its own repeat.", "structure_found_by": "The clean boundary is flat, ordered and at 0 K. 4,129 trials on interatomic potentials, ranked by the learned potential PET-MAD, proposed its forms. r²SCAN relaxed the best in a periodic bicrystal, whose boundaries are about 12 Å apart, and this is the lowest that ended soundly, or the simplest that ties with it. It was then set between two perfect crystals at r²SCAN's lattice, which were held at the offset of that bicrystal's grains, and r²SCAN relaxed the 26 Å between them again, in a slab with about 7 Å or more of each. At 1.0 guests per nm², a learned potential proposed the guest's sites, r²SCAN relaxed 10 of them, and the lowest sound one was taken. Each denser cell starts from that site in a smaller repeat, with no new search, so it needn't be the lowest form at its coverage, and whether it would form wasn't calculated. Every cell was relaxed as a bicrystal with guests at one of its two boundaries, whose grains could part and slide, and then between perfect crystals as the clean one was. The guests are an ordered array, and not a random one. The dilute guest had no moment over 0.1 μB, so no cell has spin.", "tests": "On 15 ordered grain boundaries in 11 conductors, 25 Å of each crystal in the slab changed the resistance by at most 0.5%. Relaxing a region about 10 Å thicker around each of those boundaries changed its resistance by at most 2%. As a second code, SIESTA with TBtrans repeated 200 of our smaller ordered boundaries in PBEsol, on the same structures and by the same formula. Of those, 95 had a guest, and 183 were drawn at random. It gave no result on 2 more. Our DFT code's whole resistance differed from SIESTA's by a median 1.3%, and by at most 20%. In seven null tests, in which the guest was the host's own atom in a shaken supercell, the resistance came within 1.5% of the clean boundary's, and our margin for a real change is twice that. Without the refined run, what the guests add in the main method moved by a median 0.2% of the clean boundary's resistance, and by at most 3%, in 51 cells of 19 cases. A null test at copper's coherent twin was then 3.6% off, so without that run the margin is 7% at a boundary that reflects under a tenth.", "lab_check": "We found no usable measurement of what a known amount of an impurity adds to a boundary's resistance. On elemental metals' clean boundaries this method missed its lab check, as in earlier studies, since real polycrystals resisted up to several times as much.", "doubts": ["Some of these results are doubtful; see the notes after them."], "the_dilute_site": {"about": "In r²SCAN, PBEsol and RPBE, on r²SCAN's structures, scaled to each method's lattice, at a fixed length and at 0 K. A negative energy favours the boundary over the guest's lowest site in the bulk. In 20 tests, twice the area moved such an energy by about 0.04 eV on average (3 to 6% of the mean size), and by 0.2 eV at most. The lab check above isn't of these energies.", "sort": "in place of Cu", "distance_from_the_boundary's_plane_A": 1.33, "segregation_energy_eV": {"r²SCAN": -0.35, "PBEsol": -0.33, "RPBE": -0.27}}, "by_coverage": [{"guests_per_nm2": 1.0, "guests'_spacing_along_their_rows_and_between_those_A": [7.6, 13.2], "doubts": ["Some of these results are doubtful; see the notes after them."], "results": {"r²SCAN": {"specific_resistance_fOhm_m2": 0.252, "conductance_per_fOhm_m2": 0.8791, "perfect_crystal's_ballistic_conductance_per_fOhm_m2": 1.13, "percent_of_channels_reflected": 22.1, "program's_estimate_of_the_k_sum's_error_in_the_conductance_percent": 0.7}, "PBEsol": {"specific_resistance_fOhm_m2": 0.246, "conductance_per_fOhm_m2": 0.8859, "perfect_crystal's_ballistic_conductance_per_fOhm_m2": 1.13, "percent_of_channels_reflected": 21.8, "program's_estimate_of_the_k_sum's_error_in_the_conductance_percent": 0.6}, "LAK": {"specific_resistance_fOhm_m2": 0.258, "conductance_per_fOhm_m2": 0.8727, "perfect_crystal's_ballistic_conductance_per_fOhm_m2": 1.13, "percent_of_channels_reflected": 22.5, "program's_estimate_of_the_k_sum's_error_in_the_conductance_percent": 0.6}}, "clean_boundary's_specific_resistance_fOhm_m2": {"r²SCAN": 0.121, "PBEsol": 0.122, "LAK": 0.124}, "added_resistance_fOhm_m2": {"r²SCAN": 0.13, "PBEsol": 0.125, "LAK": 0.134}, "added_as_percent_of_the_clean": {"r²SCAN": 107, "PBEsol": 103, "LAK": 108}, "agreement": "All 3 methods with a value have it raise the resistance, by 103% to 108%.", "in_r²SCAN": {"guest's_neighbours_within_1.25_times_its_shortest_bonds_A": {"Cu": [2.42, 2.55, 2.55, 2.56, 2.56, 2.56, 2.56, 2.64, 2.66, 2.83, 2.83]}, "widening_over_the_clean_boundary_A": 0.02, "grains'_slide_from_the_start_A": 0.0, "largest_change_in_a_distance_under_3.5_A_from_the_start_A": 0.02, "guest's_Bader_charge_e": -0.75}, "notes_on_the_results": {"doubts": ["In r²SCAN and PBEsol and LAK this cell or the clean one lacks the second, refined self-consistent run, so their difference is less sure.", "An atom moved by 0.5 Å in the last relaxation, so this form differs from the bicrystal's."]}}, {"guests_per_nm2": 3.01, "guests'_spacing_along_their_rows_and_between_those_A": [2.5, 13.1], "doubts": ["Some of these results are doubtful; see the notes after them."], "results": {"r²SCAN": {"specific_resistance_fOhm_m2": 0.373, "conductance_per_fOhm_m2": 0.7942, "perfect_crystal's_ballistic_conductance_per_fOhm_m2": 1.13, "percent_of_channels_reflected": 29.7, "program's_estimate_of_the_k_sum's_error_in_the_conductance_percent": 0.5}, "PBEsol": {"specific_resistance_fOhm_m2": 0.358, "conductance_per_fOhm_m2": 0.8059, "perfect_crystal's_ballistic_conductance_per_fOhm_m2": 1.13, "percent_of_channels_reflected": 28.8, "program's_estimate_of_the_k_sum's_error_in_the_conductance_percent": 0.5}, "LAK": {"specific_resistance_fOhm_m2": 0.388, "conductance_per_fOhm_m2": 0.7839, "perfect_crystal's_ballistic_conductance_per_fOhm_m2": 1.13, "percent_of_channels_reflected": 30.4, "program's_estimate_of_the_k_sum's_error_in_the_conductance_percent": 0.5}}, "clean_boundary's_specific_resistance_fOhm_m2": {"r²SCAN": 0.121, "PBEsol": 0.122, "LAK": 0.124}, "added_resistance_fOhm_m2": {"r²SCAN": 0.252, "PBEsol": 0.236, "LAK": 0.264}, "added_as_percent_of_the_clean": {"r²SCAN": 207, "PBEsol": 194, "LAK": 212}, "agreement": "All 3 methods with a value have it raise the resistance, by 194% to 212%.", "in_r²SCAN": {"guest's_neighbours_within_1.25_times_its_shortest_bonds_A": {"Cu": [2.32, 2.4, 2.52, 2.54, 2.54], "S": [2.53, 2.53]}, "widening_over_the_clean_boundary_A": 0.44, "grains'_slide_from_the_start_A": 0.23, "largest_change_in_a_distance_under_3.5_A_from_the_start_A": 1.02, "guest's_Bader_charge_e": -0.54}, "notes_on_the_results": {"doubts": ["From its start at the searched site the grains slid by 0.2 Å, and neighbours' distances changed by up to 1.0 Å. So the boundary has changed its form, and the added resistance includes that.", "In r²SCAN and PBEsol and LAK this cell or the clean one lacks the second, refined self-consistent run, so their difference is less sure."]}}], "the_boundary": {"about": "In r²SCAN, for the clean boundary in the periodic bicrystal. A bond joins atoms within 3.05 Å. An atom is disturbed if its neighbours lie, as a root mean square, over a tenth of the shortest bond from their places in either grain. The grains are distorted even in their middles, so the bicrystal's two boundaries interact. ", "lattice_constants_A": [3.576, 3.576, 3.576], "energy_J_m2": 0.767, "excess_volume_A3_per_A2": 0.1, "repeat's_area_A2": 33.2, "the_boundary's_plane_is": "a glide plane", "disturbed_atoms_per_nm2": 72.3, "net_bonds_missing_per_nm2": 6.0, "shortest_distances_A": {"bicrystal": {"Cu–Cu": 2.41}, "bulk": {"Cu–Cu": 2.53}}}, "structure_at_3.01_guests_per_nm2": {"guest's_place_among_the_atoms_between_counted_from_0": 35, "repeat_in_the_plane_A": [[2.5284, 0.0, 0.0], [0.0, 13.1378, 0.0]], "lower_crystal": {"fills_the_heights_below_A": -0.232, "vectors_A": [[-2.5284, 0.0, 0.0], [1.2642, -6.5689, 0.0], [0.0, 2.4329, 0.6881]], "atoms_A": [["Cu", 1.244, 10.018, 6.306]]}, "atoms_between_A": [["Cu", 1.244, 1.257, 0.112], ["Cu", 2.509, 7.832, 0.111], ["Cu", 1.244, 3.688, 0.798], ["Cu", 2.509, 10.266, 0.809], ["Cu", 1.244, 6.123, 1.475], ["Cu", 2.509, 12.696, 1.496], ["Cu", 1.244, 8.561, 2.176], ["Cu", 2.509, 1.99, 2.178], ["Cu", 1.244, 11.002, 2.88], ["Cu", 2.509, 4.415, 2.857], ["Cu", 1.244, 0.299, 3.563], ["Cu", 2.509, 6.843, 3.528], ["Cu", 1.244, 2.719, 4.252], ["Cu", 2.509, 9.294, 4.236], ["Cu", 1.244, 5.129, 4.919], ["Cu", 2.509, 11.749, 4.948], ["Cu", 1.244, 7.567, 5.566], ["Cu", 2.509, 1.029, 5.643], ["Cu", 1.244, 10.045, 6.286], ["Cu", 2.509, 3.432, 6.345], ["Cu", 2.509, 5.847, 6.962], ["Cu", 1.244, 12.491, 7.042], ["Cu", 2.509, 8.308, 7.58], ["Cu", 1.244, 1.73, 7.742], ["Cu", 2.508, 10.798, 8.347], ["Cu", 1.244, 4.17, 8.432], ["Cu", 1.244, 6.634, 8.957], ["Cu", 2.508, 0.038, 9.207], ["Cu", 1.244, 9.045, 9.551], ["Cu", 2.508, 2.421, 9.803], ["Cu", 2.509, 5.045, 10.43], ["Cu", 1.244, 11.393, 10.472], ["Cu", 1.244, 0.72, 11.414], ["Cu", 2.508, 9.492, 11.615], ["Cu", 1.244, 3.273, 11.707], ["S", 2.509, 7.105, 11.888], ["Cu", 2.508, 11.858, 12.568], ["Cu", 2.508, 5.047, 12.965], ["Cu", 1.244, 9.842, 13.697], ["Cu", 2.508, 2.603, 13.689], ["Cu", 1.244, 0.4, 13.983], ["Cu", 1.244, 7.126, 14.089], ["Cu", 1.244, 4.546, 14.997], ["Cu", 2.508, 11.484, 15.022], ["Cu", 2.508, 8.824, 15.581], ["Cu", 1.244, 2.19, 15.771], ["Cu", 2.508, 6.38, 16.207], ["Cu", 1.244, 13.007, 16.462], ["Cu", 1.244, 10.524, 16.997], ["Cu", 2.508, 3.955, 17.076], ["Cu", 1.244, 8.083, 17.652], ["Cu", 2.508, 1.537, 17.828], ["Cu", 1.244, 5.69, 18.355], ["Cu", 2.508, 12.205, 18.454], ["Cu", 2.508, 9.778, 19.067], ["Cu", 1.244, 3.251, 19.139], ["Cu", 2.508, 7.371, 19.753], ["Cu", 1.244, 0.778, 19.84], ["Cu", 2.508, 4.957, 20.457], ["Cu", 1.244, 11.472, 20.494], ["Cu", 2.508, 2.498, 21.182], ["Cu", 1.244, 9.057, 21.154], ["Cu", 2.508, 0.045, 21.877], ["Cu", 1.244, 6.639, 21.839], ["Cu", 2.508, 10.752, 22.552], ["Cu", 1.244, 4.208, 22.529], ["Cu", 2.508, 8.328, 23.229], ["Cu", 1.244, 1.761, 23.236], ["Cu", 2.508, 5.901, 23.913], ["Cu", 1.244, 12.46, 23.929], ["Cu", 2.508, 3.467, 24.599], ["Cu", 1.244, 10.027, 24.611], ["Cu", 2.508, 1.03, 25.299], ["Cu", 1.244, 7.596, 25.297]], "upper_crystal": {"fills_the_heights_above_A": 25.639, "vectors_A": [[2.5284, 0.0, 0.0], [-1.2642, 6.5689, 0.0], [0.0, -2.4329, 0.6881]], "atoms_A": [["Cu", -0.02, 9.786, 19.102]]}}, "notes_on_the_results": {"doubts": ["The bicrystal in which it was searched was distorted even in its grains' middles, so thicker grains may have another form."]}, "run_times": ["r²SCAN relaxation between two leads, in our DFT code (114 atoms): 21 s on one H200.", "r²SCAN relaxation of a bicrystal and its third vector, in our DFT code, 2 runs (216 atoms): 16 to 28 s each on one H100.", "r²SCAN relaxation between two leads, in our DFT code, in which at least one calculation stopped for want of memory: 960 s on 32 vCPUs (Intel Xeon).", "r²SCAN relaxation between two leads, in our DFT code, 2 runs (114 to 342 atoms): 598 to 1,816 s each on 32 vCPUs (AMD EPYC, Intel Xeon).", "r²SCAN transmission in our DFT code, 3 runs (162 to 486 atoms): 106 to 531 s each on one H100.", "PBEsol transmission in our DFT code, 3 runs (162 to 486 atoms): 123 to 499 s each on one H100.", "LAK transmission in our DFT code, 3 runs (162 to 486 atoms): 130 to 599 s each on one H100.", "r²SCAN relaxation of a bicrystal and its third vector, in our DFT code, 2 runs (72 atoms): 69 to 538 s each on 16 vCPUs (AMD EPYC 9755, Intel Xeon)."]}